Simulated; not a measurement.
{"step": "SiI3CH3* → SiI2CH3* + I*", "face": "tetragonal WSi₂(112)", "about": "Part of a network of reactions for the thermal atomic layer deposition of WSi2 on itself. The slab was cut from the crystal at rev-vdW-DF2's lattice (a = 3.226, c = 7.858 Å), and is 8.4 Å thick, with its lowest 57% of atoms held and Si outermost. In rev-vdW-DF2 it had the lowest surface energy of 19 endings of 9 low-index faces that aren't polar, each in its smallest cell, at chemical potentials midway between those of the film's equilibria with its two neighbouring solids. In rev-vdW-DF2's tests of this slab with Cl, CO and an adatom, a finer k-mesh than the energies' moved an energy of adsorption by up to 0.005 eV (0.3%), a wider cell (where the site was the same) by 0.04 eV (2.4%), and more held layers by 0.09 eV (5.5%), where the percentages are of those energies' mean size. Its outer atoms shift off their symmetric places, in patterns that lie within 0.02 eV a cell of one another. The film is taken to be this form of the crystal, though it may grow in another, or be amorphous.", "method": "Plane-wave PAW DFT in our DFT code. rev-vdW-DF2 made the structures and vibrations, from starts that learned potentials proposed, and r²SCAN+rVV10, optB88-vdW and RPBE are single points on those structures. optB88-vdW is close kin to rev-vdW-DF2, so their agreement shows little, and RPBE has no dispersion, so it binds large fragments too weakly. A star marks what is adsorbed. Each fragment is alone in its cell on a clean face, where a film that grows is crowded and rough. Energies are electronic, with no zero-point energy unless they say so. The slab is W24Si60, with its lowest 48 atoms held, in a cell of 1.24 nm² by 27.5 Å, with a dipole correction. Its k-mesh is 2×2 shifted for structures and 3×3 for energies, which are extrapolated from a Gaussian smearing of 0.2 eV. Each energy had a search for lower electronic states. rev-vdW-DF2's also tested for a magnet, and the other methods have spin only where it found one. Wavenumbers are with the slab held still, so by the reduced mass the stretch of a bond to one of its atoms is too low, by up to about half where that atom is much the lighter. Reactants and products are each at their lowest found, and apart, from runs that aren't among those timed here. For a metal complex that any cycle doses, a whole silane, H2, O2, O3 and N2O, that is only among the forms in which it lands from the gas. Free molecules and solids were relaxed in rev-vdW-DF2 too, in cells and meshes of their own, and each method has one cutoff for them and the slab. Atoms count as bonded within 1.22 times the sum of their covalent radii plus 0.1 Å, and hollows of different stacking aren't told apart.", "search": "The learned potential PET-MAD began 18 scans and 40 guesses with the bonds half made, and refined the lowest, which it also tried at 24 other places. Another learned potential climbed from 32 copies of the lowest tops. DFT tried 3 of the lowest paths, and a lower one may exist. Moves between sites and conformers are taken to be faster than the step. One calculator jumped between all these structures, which is the likely cause of any warning on its trajectory's energy.", "known_errors": ["Against 15 barriers of small molecules on Ru, Rh, Ir and NiAl, derived from measurements (three are those of functionals that match molecular beams, one of them RPBE), the mean absolute error was 0.41 eV (46% of the mean size) in rev-vdW-DF2, 0.50 (55%) in r²SCAN+rVV10, 0.35 (39%) in optB88-vdW and 0.16 (18%) in RPBE. On average rev-vdW-DF2 put the 7 from the gas 0.56 eV (77%) too low, the 5 splittings on the surface 0.29 eV (31%) too low and the 3 recombinations 0.28 eV (22%) too high. In rev-vdW-DF2, 29 differences between them of over 0.2 eV (0.87 on average) were 58% off, and 86% had the right sign. So rev-vdW-DF2 missed our pass mark (0.2 eV and 25%, with differences under 50% off and 85% right in sign). RPBE met it. Trends between faces are barely tested. No measured case had a halogen, a precursor or a large ligand, or was on Mo or a silicide.", "A random 162 steps were searched again on PET-MAD alone, about three times as hard and from another seed. In rev-vdW-DF2 its top was over 0.1 eV lower (about 14% of a typical barrier) in 24, and that much higher in 11. Only 10 of the lower ones were converged saddles that lead to the products, and those were at most 0.5 eV lower.", "As a test of the program alone, VASP made r²SCAN+rVV10 single points on the same structures for 1099 steps of smaller fragments without spin. Its barriers differed from our DFT code's by a mean 0.004 eV (0.6% of their mean size), and by at most 0.03."], "outcome": "The top is a saddle that was converged on DFT's forces, with a negative curvature along its mode. DFT relaxations from its two sides gave the structures before and after it. Those could stop at 0.05 eV/Å, so either may be a shelf and no true minimum.", "top_above_the_reactants_eV": {"rev-vdW-DF2": 0.28, "r²SCAN+rVV10": 0.43, "optB88-vdW": 0.29, "RPBE": 0.31, "range": "0.15 eV, 46% of their mean size (0.15 eV without RPBE)"}, "top_above_the_free_molecule_eV": {"rev-vdW-DF2": -0.5, "r²SCAN+rVV10": -0.37, "optB88-vdW": -0.6, "RPBE": 0.62, "range": "1.22 eV, 233% of their mean size (0.23 eV without RPBE)", "signs": "differ, but only by RPBE's"}, "reaction_energy_eV": {"rev-vdW-DF2": -1.55, "r²SCAN+rVV10": -1.71, "optB88-vdW": -1.56, "RPBE": -1.57, "range": "0.16 eV, 10% of their mean size (0.16 eV without RPBE)", "signs": "agree"}, "rates": {"about": "By transition-state theory, at kT/h over the highest in free energy of the top and the two sides, with no tunnelling, diffusion or count of equivalent paths. Where two fragments meet, a constant is per site, and is to be multiplied by both coverages. The adsorbate's atoms vibrate harmonically on a rigid slab, with imaginary modes and those under 50 cm⁻¹ raised to that, which understates the entropy of what is loosely bound.", "°C": [200, 300, 400], "forward": {"rev-vdW-DF2_zero_point_change_to_the_top_eV": -0.04, "rev-vdW-DF2_prefactor_over_the_top_at_300_°C_per_s": "8.7e+12", "log10_rate_constant_per_s": {"rev-vdW-DF2": [10.4, 10.9, 11.2], "r²SCAN+rVV10": [8.8, 9.6, 10.1], "optB88-vdW": [10.3, 10.8, 11.1], "RPBE": [10.1, 10.6, 11.0], "range": [1.6, 1.3, 1.1], "range_without_RPBE": [1.6, 1.3, 1.1]}}, "backward": {"rev-vdW-DF2_zero_point_change_to_the_top_eV": -0.04, "rev-vdW-DF2_prefactor_over_the_top_at_300_°C_per_s": "8.4e+12", "log10_rate_constant_per_s": {"rev-vdW-DF2": [-6.2, -2.8, -0.4], "r²SCAN+rVV10": [-9.4, -5.5, -2.7], "optB88-vdW": [-6.4, -3.0, -0.6], "RPBE": [-6.7, -3.3, -0.8], "range": [3.2, 2.7, 2.3], "range_without_RPBE": [3.2, 2.7, 2.3]}}, "from_the_gas": {"about": "Of an ideal gas that is trapped at every collision, and then either leaves or takes this step, on 15 sites a nm².", "collisions_per_site_and_s_at_10_Pa": [3900.0, 3600.0, 3300.0], "log10_chance_per_collision": {"rev-vdW-DF2": [-0.1, -0.3, -0.7], "r²SCAN+rVV10": [-0.8, -1.2, -1.5], "optB88-vdW": [0.0, -0.1, -0.2], "RPBE": [-11.3, -10.0, -9.0], "range": [11.3, 9.9, 8.8], "range_without_RPBE": [0.8, 1.1, 1.3]}}}, "in_rev-vdW-DF2": {"apart": {"SiI3CH3*": "no bond to the slab", "SiI2CH3*": "Si to 1 Si", "I*": "I to 1 Si"}, "along_the_path": {"before": {"eV_against_the_top_on_the_structures_mesh": -0.31, "parting_Si5–I8_Å": 2.47, "bonded": "no bond to the slab"}, "top": {"eV_against_the_top_on_the_structures_mesh": 0.0, "parting_Si5–I8_Å": 2.78, "bonded": "I to 1 Si (×3)"}, "after": {"eV_against_the_top_on_the_structures_mesh": -1.3, "parting_Si5–I8_Å": 4.33, "bonded": "Si to 1 Si; I to 1 Si (×3)"}}, "at_the_top": {"bonds_to_the_slab_Å": {"I6–Si(s)": [3.03], "I7–Si(s)": [2.88], "I8–Si(s)": [2.8]}, "own_bonds_Å": {"C1–H2": 1.1, "C1–H3": 1.1, "C1–H4": 1.1, "C1–Si5": 1.9, "Si5–I6": 2.62, "Si5–I7": 2.62, "Si5–I8": 2.78}, "bader_charge_e": -0.31, "bader_charges_e": {"C1": -0.7, "H2": 0.04, "H3": 0.03, "H4": 0.03, "Si5": 1.28, "I6": -0.36, "I7": -0.36, "I8": -0.26}, "work_function_eV": {"clean": 4.63, "with_it": 4.19}, "largest_move_of_a_slab_atom_Å": 0.1, "wavenumbers_cm-1": "70i 13 19 28 40 53 65 66 74 80 126 161 167 258 267 633 704 731 1204 1388 1391 2936 3021 3031", "structure_Å": "C1 0.00 0.00 5.59; H2 -0.59 0.92 5.72; H3 0.94 0.10 6.15; H4 -0.57 -0.85 6.00; Si5 0.41 -0.35 3.77; I6 1.45 1.92 2.96; I7 -2.00 -0.39 2.75; I8 1.46 -2.55 2.45; Si(s) 1.76 2.38 -0.01; Si(s) -1.37 -0.83 -0.02; Si(s) 1.83 -4.03 0.10"}}, "notes": ["SiI3CH3* is taken as it lands from the gas, with no full bond from its Si to the slab. A form with one may be much lower, and may be the one in which it lands on another face.", "In RPBE the reactant lies above the free molecule at this structure, so that method's rates here mean little."], "run_times": ["a search for a fragment's poses with the learned potential PET-MAD (92 atoms): 526 s on 16 vCPUs (AMD EPYC).", "a search for a step's saddles with the learned potential PET-MAD (92 atoms): 2,778 s on 16 vCPUs (Intel Xeon).", "rev-vdW-DF2 search for a saddle and its ends in our DFT code, with the learned potential PET-MAD choosing the steps, 2 runs (92 atoms): 551 to 1,605 s each on 16 vCPUs (AMD EPYC, Intel Xeon).", "rev-vdW-DF2 relaxation of a slab in our DFT code (84 atoms): 26 s on 16 vCPUs (AMD EPYC).", "rev-vdW-DF2 single point on a slab in our DFT code, with a search for lower electronic states, 3 runs (84 to 92 atoms): 15 to 308 s each on 16 vCPUs (AMD EPYC).", "r²SCAN+rVV10 single point on a slab in our DFT code, with a search for lower electronic states, 2 runs (84 to 92 atoms): 90 to 383 s each on 16 vCPUs (AMD EPYC, Intel Xeon).", "optB88-vdW single point on a slab in our DFT code, with a search for lower electronic states, 2 runs (84 to 92 atoms): 30 to 57 s each on 16 vCPUs (AMD EPYC).", "RPBE single point on a slab in our DFT code, with a search for lower electronic states, 2 runs (84 to 92 atoms): 39 to 40 s each on 16 vCPUs (AMD EPYC, Intel Xeon).", "searches for saddles and their ends with a learned potential, and not DFT (92 atoms): 17 s on one shared H100.", "rev-vdW-DF2 force constants of an adsorbate by finite differences in our DFT code, 2 runs (92 atoms): 237 to 862 s each on 16 vCPUs (AMD EPYC, Intel Xeon)."]}